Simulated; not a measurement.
{"formula": "La2ZnTiO6", "space_group": "P2_1/c", "property": "surface energy and band edges", "of": {"face": "(0 0 1)", "termination": "half a plane of La2O2, with 2 O at 1.67 Å, ZnTi at 2.01 Å, 2 O at 2.35 Å and La2O2 at 3.98 Å beneath it as cut"}, "method": {"name": "r²SCAN on a slab, with HSE06 for the band edges that are marked so", "program": "dft", "known_error": "In our tests on ten faces, ionisation energies were on average 0.4 eV off in HSE06 and 0.8 in r²SCAN, and up to 1.1 and 1.7 too low (MgO), and seven faces' affinities 0.3 and 0.4 eV off on average, and up to 0.9 and 1.2; the surface energy is untested."}, "notes": ["The cut leaves half of one plane on each side, and a face that ends in a whole plane can have very different values.", "The cut breaks 25.5 La–O (2.43 to 2.79 Å) and 6.4 Ti–O (1.96 Å) bonds per nm², for the two new faces together.", "The slab is bare and stoichiometric. A learned potential (PET-OMat) chose its cut and starting positions, from which r²SCAN relaxed it, with its middle held. A reconstruction may have been missed.", "The remaining notes are on the crystal's structure and ground state.", "In a wide-gap oxide of Ti, V, Nb, Ta, Mo or W, the gap in r²SCAN is typically 0 to 15% below the measured edge of absorption, by our tests."], "caution": "Some of these results are doubtful; see the notes after them.", "values": {"surface_energy_J_per_m2": 1.84, "ionisation_energy_eV": 5.2, "electron_affinity_eV": 1.85, "ionisation_energy_hse06_eV": 6.0, "electron_affinity_hse06_eV": 1.32, "gap_at_face_eV": 3.36, "tensile_surface_stress_averaged_over_directions_N_per_m": -0.4, "outer_atoms_move_out_from_slab_middle_A": {"La": 0.02, "O": 0.17}}, "structure": {"cell": {"a": 5.568, "b": 5.629, "c": 9.651, "beta": 125.17}, "sites": [["La", "4e", 0.2572, 0.0387, 0.7492], ["Zn", "2a", 0, 0, 0], ["Ti", "2d", 0.5, 0, 0.5], ["O", "4e", 0.1773, 0.0205, 0.2588], ["O", "4e", 0.2628, 0.7023, 0.0421], ["O", "4e", 0.3433, 0.2192, 0.0446]], "relaxed_in": "r²SCAN", "starting_structure": "a measured one from the Crystallography Open Database", "slab": {"atoms": 60, "thickness_A": 23.7, "surface_cell": {"a": 5.57, "b": 5.63, "gamma": 90.0}}}, "ground_state": {"method": "r²SCAN", "program": "dft", "energy_above_hull_meV_per_atom": 0, "magnetic_order": "none"}, "notes_on_the_results": {"notes": ["Relaxing moves O atoms by up to 2.2 Å, so the values are of a face that has rearranged, and may no longer end as it was cut.", "Another cut of this face gives 1.68 J/m²."]}, "run_times": {"this_property": ["The learned potential PET-OMat, first guess at the structure, which DFT may not use (20 atoms): 14 s on 4 vCPUs (AMD EPYC).", "The learned potential PET-OMat, screening and relaxations of candidate slabs, 4 runs (at most 128 atoms): from 68 s (1 face) to 10 min (14 faces) on 16 vCPUs, summing to 15 min.", "r²SCAN relaxation in a fixed cell, 8 runs (9 k-points, cell with vacuum): from 27 s (40 atoms, 8 steps) to 63 s (60 atoms, 7 steps) on 16 vCPUs (AMD EPYC), summing to 5.6 min.", "r²SCAN single point, 8 runs (cell with vacuum): from 18 s (40 atoms, 12 k-points) to 49 s (60 atoms, 16 k-points) on 16 vCPUs (AMD EPYC), summing to 4.0 min.", "r²SCAN single point, 7 runs: from 20 s (20 atoms, 60 k-points) to 39 s (40 atoms, 6 k-points, cell with vacuum) on 4 vCPUs (AMD EPYC), summing to 3.7 min.", "r²SCAN single point with band energies, 4 runs (60 atoms, cell with vacuum): from 81 s (12 k-points, bands at 22 k-points) to 1.7 min (16 k-points, bands at 28 k-points) on 16 vCPUs (AMD EPYC), summing to 5.9 min.", "r²SCAN single point with band energies, 2 runs (20 atoms, bands at 1 k-point): 11 s (24 k-points) and 11 s (36 k-points) on 4 vCPUs (AMD EPYC).", "HSE06 single point with band energies (20 atoms, 24 k-points, bands at 5 k-points): 29 s on 16 vCPUs (AMD EPYC).", "HSE06 single point, 4 runs (40 atoms, cell with vacuum): from 10 min (9 k-points) to 14 min (6 k-points) on 16 vCPUs (AMD EPYC), summing to 49 min.", "Together these used 22 vCPU-hours.", "These runs were for 4 cuts of its faces together."]}}